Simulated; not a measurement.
{"formula": "Ac5Ru2O12", "space_group": "C2/m", "property": "altermagnetism and spin splitting", "method": {"name": "r²SCAN", "program": "dft", "known_error": "Its classing of a given order agreed with a second analysis for all 137 antiferromagnets in our tests, so it is as sure as the calculated order and structure."}, "notes": ["The values leave out spin–orbit coupling.", "The remaining notes are on the crystal's structure and ground state.", "The magnetic orders were compared without spin–orbit coupling, which is strong on Ru, and can change which is lowest.", "r²SCAN can choose the wrong magnetic order, or give one to a crystal that really has none."], "caution": "The crystal's structure or ground state is in some doubt; see the notes after the results.", "structure": {"cell": {"a": 13.33, "b": 6.148, "c": 8.067, "beta": 107.31}, "sites": [["Ac", "2a", 0, 0, 0], ["Ac", "4i", 0.3095, 0, 0.6641], ["Ac", "4i", 0.3124, 0, 0.1466], ["Ru", "4h", 0, 0.2345, 0.5], ["O", "4i", 0.0008, 0, 0.6735], ["O", "4i", 0.4991, 0, 0.6566], ["O", "8j", 0.1525, 0.2517, 0.5744], ["O", "8j", 0.1558, 0.2496, 0.0805]], "relaxed_in": "r²SCAN", "starting_structure": "a calculated one from the Alexandria database"}, "values": {"is_altermagnet": false, "largest_spin_moment_within_a_sphere_μB": 1.33}, "ground_state": {"method": "r²SCAN", "program": "dft", "energy_above_hull_meV_per_atom": 0, "magnetic_order": "antiferromagnetic"}, "notes_on_the_results": {"notes": ["In the calculated order, spins are parallel out to 2.88 Å, and opposed in all of the Ru–Ru pairs at 3.26 Å. The real crystal's pattern can be another.", "It isn't an altermagnet, since a translation takes one spin's atoms to the other's, which makes the two spins' bands the same at every k-point. None of the orders that were searched is one.", "The remaining notes are on the crystal's structure and ground state.", "Without a U, the gap in r²SCAN of a compound with moments on an open d shell can be several times too narrow."]}}